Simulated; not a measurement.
{"formula": "LaTaO4", "space_group": "Cmc2_1", "property": "a calculation that gave no result", "of": {"calculation": "a search for hops corrected by DFT", "settings": {"ion": "La", "by": "vacancy", "directions": 1}}, "method": {"name": "a search for hops corrected by DFT, for the crystal as relaxed in r²SCAN", "program": "UPET 0.3.1, and the DFT code"}, "notes": ["The remaining notes are on the crystal's structure and ground state.", "In a wide-gap oxide of Ti, V, Nb, Ta, Mo or W, the gap in r²SCAN is typically 0 to 15% below the measured edge of absorption, by our tests."], "structure": {"cell": {"a": 3.952, "b": 14.707, "c": 5.649}, "sites": [["La", "4a", 0, 0.1712, 0], ["Ta", "4a", 0, 0.4148, 0.0473], ["O", "4a", 0, 0.0865, 0.5801], ["O", "4a", 0, 0.301, 0.2536], ["O", "4a", 0, 0.3367, 0.7804], ["O", "4a", 0, 0.4692, 0.3901]], "relaxed_in": "r²SCAN", "starting_structure": "a measured one from the Crystallography Open Database"}, "ground_state": {"method": "r²SCAN", "program": "dft", "energy_above_hull_meV_per_atom": 0, "magnetic_order": "none"}, "notes_on_the_results": {"notes": ["No barrier is given for La by vacancies, since DFT didn't settle the saddle in 10 steps from the learned potential's structure. The search ran in the learned potential PET-MAD, in a supercell of 72 atoms that repeats every 11.0 Å, with the crystal's lattice held. The vacancy is made by removing La³⁺, against a uniform background charge. A real vacancy may take a lower charge than that. Energies are counted from the vacancy's lowest form, and the potential's values, with the same correction for the cell's size, are in brackets. Those come from structures that the potential relaxed and DFT didn't. The hop calculated in r²SCAN is one of 3.95 Å along a, with its saddle at 1.98 eV (2.32). DFT's steps broke off before they had settled the saddle at 1.98 eV, so that energy is only the last step's, and is no result. The potential's own energies, on structures that it relaxed and DFT didn't, give 2.32 eV. Taken as they stand, DFT's give a path along a at 1.98 eV, which includes −0.22 eV for the cell's size, from structures that the potential relaxed and DFT didn't. That figure comes from a run that broke down, so it is no result. In the supercell the potential has 2.54 eV for the saddle that limits its own easiest path, and on the same structures, with no atom moved, a second potential, PET-OMat, has 2.35 eV."]}, "run_times": {"this_calculation": ["The learned potential PET-MAD, relaxations and nudged elastic bands for a vacancy's hops (71 atoms, at least 2 paths, minima and saddles relaxed again with 287 atoms): 4.3 min on 16 vCPUs (Intel Xeon).", "The learned potential PET-MAD, finite-difference Hessian to precondition DFT's steps, 2 runs (71 atoms): 65 to 66 s each on 4 vCPUs (AMD EPYC).", "r²SCAN single point, 13 runs (71 atoms, 1 k-point, charged cell): 19 to 22 s each on 4 vCPUs (AMD EPYC), summing to 4.6 min.", "Together these used 97 vCPU-minutes."]}}